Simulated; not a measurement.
{"formula": "ZnNi2O4", "space_group": "I4_1/a", "property": "a calculation that gave no result", "of": {"calculation": "magnetocrystalline anisotropy", "settings": {"functional": "r2SCAN", "self-consistent": false}}, "method": {"name": "magnetocrystalline anisotropy, for the crystal as relaxed in r²SCAN+U (U = 2.4 eV on Ni)", "program": "dft"}, "notes": ["The remaining notes are on the crystal's structure and ground state.", "In our tests on oxides, the gap in r²SCAN with a U missed measured ones by 0.5 eV on average, and was about as often too wide as too narrow.", "r²SCAN+U can choose the wrong magnetic order, or give one to a crystal that really has none."], "structure": {"origin_choice": 2, "cell": {"a": 5.861, "c": 8.013}, "sites": [["Zn", "4a", 0, 0.25, 0.125], ["Ni", "8d", 0, 0, 0.5], ["O", "16f", 0.0225, 0.0224, 0.7356]], "relaxed_in": "r²SCAN+U (U = 2.4 eV on Ni)", "starting_structure": "a calculated one from the Materials Project"}, "ground_state": {"method": "r²SCAN+U", "program": "dft", "energy_above_hull_meV_per_atom": 0, "magnetic_order": "ferromagnetic"}, "notes_on_the_results": {"notes": ["The anisotropy is not settled, since second variation couldn't be solved, and self-consistent runs alone aren't made for an order of so low a symmetry. The finest k-mesh has 125 points, with a smearing of 0.05 eV.", "The remaining notes are on the crystal's structure and ground state.", "The crystal's relaxation began in space group P-1 with 14 atoms in the primitive cell, and ended within 0.03 Å of the higher symmetry of space group I4_1/a."]}, "run_times": {"this_calculation": ["r²SCAN single point with force-theorem magnetic anisotropy, stopped by an error (14 atoms, 5×5×5 k-mesh, spin-polarised): 45 s on 16 vCPUs (AMD EPYC).", "r²SCAN single point (14 atoms, 5×5×5 k-mesh, spin-polarised): 28 s on 16 vCPUs (AMD EPYC).", "pymatgen, Ewald sums of magnetic dipoles: 1 s on 4 vCPUs (AMD EPYC).", "Together these used 20 vCPU-minutes."]}}